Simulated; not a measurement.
{"series": "Ions by the loss of Cl from MoCl2(NCMe)ₙ, in the gas", "what_changes": "the number of NCMe ligands, n", "about": "These values are gathered from the members' own records, and the series may have further members that aren't given here. A pair of members is compared in the methods that have both. The methods disagree on it if two put it in opposite orders, each by more than any stated margin, and it's otherwise too close to tell if one is within that margin. Signs are counted likewise. A percentage is null where the mean size is within the margin. Agreement between methods doesn't show that they're right.", "quantities": [{"quantity": "the threshold at 0 K of dissociative attachment, with the electron on what is lost, in eV", "methods_and_checks": ["A threshold is the least energy that an electron has to bring for the parts at rest, with no barrier or resonance calculated, and a negative one means that the step gives out energy. Single points in PySCF, in a triple-zeta basis with diffuse functions (quadruple zeta for CCSD(T)), on ωB97X-D3(BJ) structures, with a shared spin–orbit shift and, unless the value is vertical, zero-point energy. A member may never have been made. Each ion has the lowest form that any start reached. Other isomers weren't searched for, and may lie lower. Thresholds of attachment aren't checked against measurements."], "members": [{"member": "e⁻ + MoCl2 → MoCl + Cl⁻", "ωB97M-V": 0.35, "PBE0-D3(BJ)": 0.38, "r²SCAN-D4": 0.39, "B2GP-PLYP-D3(BJ)": 0.44, "CCSD(T)": 0.39}, {"member": "e⁻ + MoCl2(NCMe) → MoCl(NCMe) + Cl⁻", "note": "MoCl2(NCMe) has 1 further Mo–C contact at a bonding distance (1.98 Å). The quartet of MoCl(NCMe) lies too close to its sextet to be sure of its spin.", "ωB97M-V": 0.61, "PBE0-D3(BJ)": 0.69, "r²SCAN-D4": 0.78, "B2GP-PLYP-D3(BJ)": 0.85, "CCSD(T)": 0.7}, {"member": "e⁻ + MoCl2(NCMe)2 → MoCl(NCMe)2 + Cl⁻", "note": "MoCl2(NCMe)2 has 1 further Mo–C contact at a bonding distance (1.94 Å). MoCl(NCMe)2 has 2 further Mo–C contacts at a bonding distance (1.99 Å). The methods disagree on the spin of MoCl2(NCMe)2: the quintet is lower in ωB97M-V, by up to 0.07 eV. The relaxed MoCl2(NCMe)2 is taken as the singlet in every method.", "ωB97M-V": -0.43, "PBE0-D3(BJ)": -0.59, "r²SCAN-D4": -0.63, "B2GP-PLYP-D3(BJ)": -0.51}], "agreement": {"margin": 0.05, "all methods": {"on_each_member's_sign": {"agree": 3, "disagree": 0}, "on_each_pair's_order": {"agree": 3, "disagree": 0}}, "PBE0-D3(BJ) against ωB97M-V": {"on_each_member's_sign": {"agree": 3, "disagree": 0}, "on_each_pair's_order": {"agree": 3, "disagree": 0}, "mean_difference": -0.0167, "mean_absolute_difference_as_percent_of_the_mean_size": 19.4, "mean_absolute_difference_in_changes_between_members_as_percent_of_their_mean_size": 23.1}, "r²SCAN-D4 against ωB97M-V": {"on_each_member's_sign": {"agree": 3, "disagree": 0}, "on_each_pair's_order": {"agree": 3, "disagree": 0}, "mean_difference": 0.00333, "mean_absolute_difference_as_percent_of_the_mean_size": 29.5, "mean_absolute_difference_in_changes_between_members_as_percent_of_their_mean_size": 35.6}, "B2GP-PLYP-D3(BJ) against ωB97M-V": {"on_each_member's_sign": {"agree": 3, "disagree": 0}, "on_each_pair's_order": {"agree": 3, "disagree": 0}, "mean_difference": 0.0833, "mean_absolute_difference_as_percent_of_the_mean_size": 29.5, "mean_absolute_difference_in_changes_between_members_as_percent_of_their_mean_size": 30.8}, "CCSD(T) against ωB97M-V": {"on_each_member's_sign": {"agree": 2, "disagree": 0}, "on_each_pair's_order": {"agree": 1, "disagree": 0}, "mean_difference": 0.065, "mean_absolute_difference_as_percent_of_the_mean_size": 13.5, "mean_absolute_difference_in_changes_between_members_as_percent_of_their_mean_size": 19.2}}}, {"quantity": "the threshold at 0 K of dissociative ionisation, in eV", "methods_and_checks": ["A threshold is the least energy that an electron has to bring for the parts at rest, with no barrier or resonance calculated, and a negative one means that the step gives out energy. Single points in PySCF, in a triple-zeta basis with diffuse functions (quadruple zeta for CCSD(T)), on ωB97X-D3(BJ) structures, with a shared spin–orbit shift and, unless the value is vertical, zero-point energy. A member may never have been made. Each ion has the lowest form that any start reached. Other isomers weren't searched for, and may lie lower. The check that follows covers only the members that are marked as within it. On 16 measured thresholds of dissociative ionisation (of halomethanes, three hydrides and three carbonyls), ωB97M-V is off by a mean of 0.25 eV (2.1%), which passes the limit of 3% that was set beforehand, as do its trends."], "members": [{"member": "e⁻ + MoCl2 → MoCl⁺ + Cl + 2 e⁻", "ωB97M-V": 11.93, "PBE0-D3(BJ)": 12.03, "r²SCAN-D4": 12.27, "B2GP-PLYP-D3(BJ)": 11.99, "CCSD(T)": 12.06}, {"member": "e⁻ + MoCl2(NCMe) → MoCl(NCMe)⁺ + Cl + 2 e⁻", "note": "MoCl2(NCMe) has 1 further Mo–C contact at a bonding distance (1.98 Å). CCSD(T) is unsure, since its triples move it by 0.64 eV for this value.", "ωB97M-V": 10.87, "PBE0-D3(BJ)": 11.03, "r²SCAN-D4": 11.23, "B2GP-PLYP-D3(BJ)": 11.1, "CCSD(T)": 11.08}, {"member": "e⁻ + MoCl2(NCMe)2 → MoCl(NCMe)2⁺ (rearranged) + Cl + 2 e⁻", "note": "MoCl2(NCMe)2 has 1 further Mo–C contact at a bonding distance (1.94 Å). MoCl(NCMe)2⁺ has 2 stretched or broken Mo–C bonds (3.23, 3.30 Å). So this value isn't comparable with an intact ion's. The methods disagree on the spin of MoCl2(NCMe)2: the quintet is lower in ωB97M-V, by up to 0.07 eV. The relaxed MoCl2(NCMe)2 is taken as the singlet in every method.", "ωB97M-V": 9.57, "PBE0-D3(BJ)": 9.63, "r²SCAN-D4": 9.85, "B2GP-PLYP-D3(BJ)": 9.83}], "agreement": {"margin": 0.05, "all methods": {"on_each_member's_sign": {"agree": 3, "disagree": 0}, "on_each_pair's_order": {"agree": 3, "disagree": 0}}, "PBE0-D3(BJ) against ωB97M-V": {"on_each_member's_sign": {"agree": 3, "disagree": 0}, "on_each_pair's_order": {"agree": 3, "disagree": 0}, "mean_difference": 0.107, "mean_absolute_difference_as_percent_of_the_mean_size": 1.0, "mean_absolute_difference_in_changes_between_members_as_percent_of_their_mean_size": 4.2}, "r²SCAN-D4 against ωB97M-V": {"on_each_member's_sign": {"agree": 3, "disagree": 0}, "on_each_pair's_order": {"agree": 3, "disagree": 0}, "mean_difference": 0.327, "mean_absolute_difference_as_percent_of_the_mean_size": 3.0, "mean_absolute_difference_in_changes_between_members_as_percent_of_their_mean_size": 3.4}, "B2GP-PLYP-D3(BJ) against ωB97M-V": {"on_each_member's_sign": {"agree": 3, "disagree": 0}, "on_each_pair's_order": {"agree": 3, "disagree": 0}, "mean_difference": 0.183, "mean_absolute_difference_as_percent_of_the_mean_size": 1.7, "mean_absolute_difference_in_changes_between_members_as_percent_of_their_mean_size": 8.5}, "CCSD(T) against ωB97M-V": {"on_each_member's_sign": {"agree": 2, "disagree": 0}, "on_each_pair's_order": {"agree": 1, "disagree": 0}, "mean_difference": 0.17, "mean_absolute_difference_as_percent_of_the_mean_size": 1.5, "mean_absolute_difference_in_changes_between_members_as_percent_of_their_mean_size": 7.5}}}, {"quantity": "the threshold at 0 K of dissociative attachment, with the electron on what remains, in eV", "methods_and_checks": ["A threshold is the least energy that an electron has to bring for the parts at rest, with no barrier or resonance calculated, and a negative one means that the step gives out energy. Single points in PySCF, in a triple-zeta basis with diffuse functions (quadruple zeta for CCSD(T)), on ωB97X-D3(BJ) structures, with a shared spin–orbit shift and, unless the value is vertical, zero-point energy. A member may never have been made. Each ion has the lowest form that any start reached. Other isomers weren't searched for, and may lie lower. Thresholds of attachment aren't checked against measurements."], "members": [{"member": "e⁻ + MoCl2 → MoCl⁻ + Cl", "note": "The quintet of MoCl⁻ lies too close to its septet to be sure of its spin.", "ωB97M-V": 2.82, "PBE0-D3(BJ)": 2.76, "r²SCAN-D4": 2.79, "B2GP-PLYP-D3(BJ)": 2.88, "CCSD(T)": 2.69}, {"member": "e⁻ + MoCl2(NCMe) → MoCl(NCMe)⁻ (rearranged) + Cl", "note": "MoCl2(NCMe) has 1 further Mo–C contact at a bonding distance (1.98 Å). MoCl(NCMe)⁻ has 1 stretched or broken Mo–N bond (3.32 Å), 1 stretched or broken C–C bond (3.10 Å) and 2 new Mo–C contacts at a bonding distance (2.14, 2.16 Å). So this value isn't comparable with an intact ion's. That form came from a start with a ligand already split, which anions with most other ligands didn't have.", "ωB97M-V": 1.66, "PBE0-D3(BJ)": 1.94, "r²SCAN-D4": 2.02, "B2GP-PLYP-D3(BJ)": 1.88, "CCSD(T)": 1.68}, {"member": "e⁻ + MoCl2(NCMe)2 → MoCl(NCMe)2⁻ (rearranged) + Cl", "note": "MoCl2(NCMe)2 has 1 further Mo–C contact at a bonding distance (1.94 Å). MoCl(NCMe)2⁻ has 1 stretched or broken Mo–N bond (3.25 Å), 1 stretched or broken C–C bond (2.95 Å) and 1 new Mo–C contact at a bonding distance (2.12 Å). So this value isn't comparable with an intact ion's. That form came from a start with a ligand already split, which anions with most other ligands didn't have. The methods disagree on the spin of MoCl2(NCMe)2: the quintet is lower in ωB97M-V, by up to 0.07 eV. The relaxed MoCl2(NCMe)2 is taken as the singlet in every method.", "ωB97M-V": 1.11, "PBE0-D3(BJ)": 1.22, "r²SCAN-D4": 1.2, "B2GP-PLYP-D3(BJ)": 1.08}], "agreement": {"margin": 0.05, "all methods": {"on_each_member's_sign": {"agree": 3, "disagree": 0}, "on_each_pair's_order": {"agree": 3, "disagree": 0}}, "PBE0-D3(BJ) against ωB97M-V": {"on_each_member's_sign": {"agree": 3, "disagree": 0}, "on_each_pair's_order": {"agree": 3, "disagree": 0}, "mean_difference": 0.11, "mean_absolute_difference_as_percent_of_the_mean_size": 8.1, "mean_absolute_difference_in_changes_between_members_as_percent_of_their_mean_size": 19.9}, "r²SCAN-D4 against ωB97M-V": {"on_each_member's_sign": {"agree": 3, "disagree": 0}, "on_each_pair's_order": {"agree": 3, "disagree": 0}, "mean_difference": 0.14, "mean_absolute_difference_as_percent_of_the_mean_size": 8.6, "mean_absolute_difference_in_changes_between_members_as_percent_of_their_mean_size": 22.8}, "B2GP-PLYP-D3(BJ) against ωB97M-V": {"on_each_member's_sign": {"agree": 3, "disagree": 0}, "on_each_pair's_order": {"agree": 3, "disagree": 0}, "mean_difference": 0.0833, "mean_absolute_difference_as_percent_of_the_mean_size": 5.5, "mean_absolute_difference_in_changes_between_members_as_percent_of_their_mean_size": 14.6}, "CCSD(T) against ωB97M-V": {"on_each_member's_sign": {"agree": 2, "disagree": 0}, "on_each_pair's_order": {"agree": 1, "disagree": 0}, "mean_difference": -0.055, "mean_absolute_difference_as_percent_of_the_mean_size": 3.3, "mean_absolute_difference_in_changes_between_members_as_percent_of_their_mean_size": 12.9}}}]}